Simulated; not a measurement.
{"formula": "Cd12Ge17B8O58", "space_group": "P-4", "property": "an insulator's band gap by Slater's half-occupation idea, a semilocal stand-in for GW", "method": {"name": "the DFT-1/2 method, starting from the crystal as relaxed in r²SCAN", "program": "VASP 6.6.1; Quantum ESPRESSO 7.5 for the free atoms' tabulated potentials", "run_in": "PBEsol-1/2", "in_general": "Ferreira, Marques and Teles's method (2008) adds to PBEsol the change in an atom's potential on losing half an electron, cut off to give the widest gap. It is self-consistent, without spin–orbit coupling. Against Tran and Blaha's measured gaps (2017), ours average 0.3 eV too wide for 32 semiconductors (at worst 1.0), and too narrow for five wide-gap oxides (0.5), seven wide-gap halides (1.0), and copper(I) oxide and halides (0.9). Quantum ESPRESSO's atomic code gives that change in the potential, and VASP the levels. Our own scripts trim the change, add it to the PAW data, choose the shells and radii, and find the band edges.", "caveats": ["Its base functional and its rule for d shells were kept here partly because the alternatives overshot measured gaps further, and this crystal may have been among those compared."]}, "structure": {"cell": {"a": 14.967, "c": 4.707}, "sites": [["Cd", "4h", 0.0108, 0.3244, 0.4862], ["Cd", "4h", 0.1067, 0.8536, 0.4889], ["Cd", "4h", 0.2459, 0.6387, 0.4981], ["Ge", "1a", 0, 0, 0], ["Ge", "4h", 0.1042, 0.514, 0.9999], ["Ge", "4h", 0.1916, 0.2832, 0.0001], ["Ge", "4h", 0.2166, 0.4228, 0.4982], ["Ge", "4h", 0.3553, 0.463, 0.9926], ["B", "4h", 0.0272, 0.185, 0.9605], ["B", "4h", 0.1185, 0.708, 0.9735], ["O", "2g", 0, 0.5, 0.1769], ["O", "4h", 0.0219, 0.0952, 0.7983], ["O", "4h", 0.0343, 0.1784, 0.2562], ["O", "4h", 0.0506, 0.7666, 0.848], ["O", "4h", 0.1019, 0.6183, 0.8302], ["O", "4h", 0.1066, 0.2278, 0.8145], ["O", "4h", 0.1128, 0.433, 0.731], ["O", "4h", 0.1216, 0.7068, 0.273], ["O", "4h", 0.1429, 0.3493, 0.2668], ["O", "4h", 0.1859, 0.52, 0.2682], ["O", "4h", 0.2053, 0.7382, 0.835], ["O", "4h", 0.2568, 0.3291, 0.7271], ["O", "4h", 0.2813, 0.5033, 0.7277], ["O", "4h", 0.3127, 0.3943, 0.2622], ["O", "4h", 0.3993, 0.5585, 0.1639]], "relaxed_in": "r²SCAN", "starting_structure": "a measured one from the Crystallography Open Database"}, "values": {"band_gap_in_PBEsol-1/2_in_eV": 4.1, "excess_of_the_least_direct_gap_over_the_band_gap_in_PBEsol-1/2_in_eV": 0.12}, "notes_on_the_results": {"notes": ["Band gap in PBEsol-1/2, by VASP, on the structure that r²SCAN gave: 4.10 eV, indirect, from Z to Γ. The least direct gap is 4.22 eV, at Γ.", "In plain PBEsol, the valence top's projection on the atoms' orbitals is 87% O p and 12% Cd d. Cd 4d held at least a quarter of the top at a later stage, once another shell had been corrected. Half an electron was taken from each of O 2p and Cd 4d.", "The radii were scanned on a coarser k-mesh, where plain PBEsol gives a gap of 2.06 eV. Each shell was scanned with the other kept shells corrected. With O 2p's potential cut off at 1.19, 1.39 and 1.63 Å, the gap is 3.88, 4.10 and 3.81 eV, against 2.24 without it, so 1.38 Å was taken, at the peak of a curve through those. With Cd 4d's potential cut off at 0.84, 0.99 and 1.15 Å, the gap is 4.07, 4.10 and 4.07 eV, against 3.69 without it, so 0.98 Å was taken, at the peak of a curve through those.", "With the correction, the projection is 91% O p at the valence top, and 40% Ge s, 28% O s, 18% Cd s and 11% O p at the conduction bottom.", "Band gap in r²SCAN itself, by our DFT code in the ground state: 2.70 eV, indirect, from R to Γ."]}, "run_times": {"this_calculation": ["VASP, PBEsol-1/2 ground state and band-edge search, with the coarser runs that choose the correction (95 atoms, 12 k-points): 3.2 h on 60 vCPUs (Intel Xeon)."]}}